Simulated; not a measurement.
{"material": "amorphous SiO₂/largely crystalline HfO₂ with an oxide layer of 75% Mg and 25% Sc", "family": "dipole layers between amorphous silica and largely crystalline hafnia", "design": {"dopant": "Mg", "codopant": "Sc", "share": 25}, "added_cations_1e14_per_cm2": {"Mg": 5.44, "Sc": 1.81}, "method": "Learned potentials made this structure. NEP89 quenched the two films, and PET-MAD relaxed them, and then, with every mass set to 25 u, melted the middle of the stack at 5000 K, held it at 3200 K for 4.5 ps, cooled it to 1400 K in 9 ps and then to 100 K, and relaxed it. r²SCAN at 500 eV (PAW, Γ point, dipole correction) then relaxed it for up to 12 steps, towards 0.12 eV/Å. Atoms tagged 0 stayed where the potentials put them, and those tagged 2 moved as one body. The undoped stacks' and crystalline oxides' values were calculated beforehand in the DFT code, with the same PAW files. A threshold shift is the vacuum step of a blank, which is the same stack with a layer of HfO₂, less this stack's.", "check_against_measurements": "This method missed its check: for six elements, differences between mean shifts were 0.32 V off, where 0.25 was allowed and predicting no change gives 0.44. That supports a large change's direction, and not its size. The other quantities are unchecked. Measured with Sc alone, in other stacks: −0.05 V for a whole film of its oxide, with fixed charge taken out (Adachi et al., ECS Transactions 11(4), 157, 2007).", "limits": "There is no silicon channel, gate metal or fixed charge, and the layer was put at the interface by hand. The potentials have no explicit long-range electrostatics. PET-MAD's energies favour large dipoles more than r²SCAN's do, so it probably exaggerates differences between layers. The slab's free faces can set its gap. The melt's height is fixed by an assumed volume for each oxide, which the added thickness mostly repeats.", "note": "This is one small glass. Its step scatters from glass to glass by 0.6 to 1.2 V, depending on the layer, so only the mean of many is a prediction. A state's shares are as the DFT code divides it among the atoms, and another division would give other shares.", "zero_of_the_shifts": "The blank only adds HfO₂ to HfO₂, which should shift nothing, yet its vacuum step lies 0.26 ± 0.05 V from that of the stack with no layer, for an unknown cause. So the zero of these shifts is unsure by about that much, and those from the blank were mostly more negative than the measured ones.", "threshold_shift_of_all_cells_V": {"mean": -0.385, "standard_error": 0.079, "cells": 128, "mean_from_the_stack_with_no_layer": -0.121}, "r2SCAN": {"vacuum_step_hafnia_less_silica_eV": -0.653, "slab_gap_eV": 4.306, "highest_filled_state_shares": {"O": 0.95, "Si": 0.0, "Hf": 0.05, "Sc": 0.0, "Mg": 0.0}, "lowest_empty_state_shares": {"O": 0.4, "Si": 0.0, "Hf": 0.59, "Sc": 0.01, "Mg": 0.0}, "threshold_shift_V": -0.969, "largest_force_left_eV_per_angstrom": 0.049, "dopants": {"Mg": {"effective_coordination_number": 4.41, "oxygen_bond_angstrom": 2.027, "share_of_its_oxygens_on_Si": 0.59, "share_of_its_oxygens_on_Hf": 0.47}, "Sc": {"effective_coordination_number": 4.67, "oxygen_bond_angstrom": 2.052, "share_of_its_oxygens_on_Si": 0.11, "share_of_its_oxygens_on_Hf": 0.67}}, "Si_O_Si_bridges": 41, "oxygens_on_one_Si": 13, "O_O_bonds": 0}, "structure_from_the_learned_potentials": {"cell_angstrom": [10.5, 10.5, 28.0], "elements": "O Si O Si O O O Si Si Si Si O O O O O O O Si O O O O O O O O Si Si O O O Si Si Si Si O O O O O Si O Si Si O O Si O O O Si Si Si O O Si O O O O O O O O O O Si Si O O Si O O O O Hf O Hf O Hf O O O O O O O Hf O O O O Hf O Hf Hf Hf Hf Hf O O O O O O O O Hf Hf O O O O O O O O Hf Hf O O Hf O Hf O O Hf O Hf O Hf O O Hf O Hf O Hf Hf O Hf O O Sc O Sc O O O Mg O O O Mg Mg Mg O Mg Mg O", "tags": "11100011011101111000110011011101001011001111000111100000000100000100000112211211111112122112122122112222121111211122211212222222211211212212112211111111111111111", "positions_angstrom": [[0.491, 3.46, 11.116], [1.357, 4.027, 14.457], [6.674, 2.923, 9.725], [8.991, 2.382, 6.294], [5.299, 9.043, 7.193], [9.316, 6.219, 5.208], [0.549, 8.726, 12.267], [7.336, 0.507, 11.738], [4.609, 7.704, 7.776], [1.619, 2.504, 11.846], [7.987, 1.534, 14.397], [2.229, 9.879, 10.11], [9.418, 9.768, 7.555], [2.061, 7.389, 10.548], [7.086, 5.492, 9.755], [3.879, 8.853, 11.778], [5.977, 4.232, 11.958], [3.86, 3.095, 8.081], [1.38, 1.75, 6.652], [6.755, 5.609, 5.2], [9.16, 7.093, 14.152], [4.349, 7.929, 9.36], [10.026, 8.776, 5.206], [5.055, 3.831, 5.941], [7.131, 1.659, 12.938], [8.09, 0.973, 10.355], [8.08, 2.36, 7.647], [5.05, 9.595, 12.72], [9.982, 4.746, 10.973], [0.002, 6.185, 11.626], [10.437, 7.407, 7.405], [7.463, 0.202, 15.232], [5.292, 5.45, 5.874], [2.692, 6.386, 6.224], [2.609, 0.833, 9.407], [8.342, 5.941, 8.833], [6.048, 8.692, 13.59], [9.723, 5.309, 9.45], [0.071, 2.704, 6.566], [8.96, 0.892, 5.589], [3.077, 4.874, 10.083], [3.186, 8.508, 10.332], [1.248, 1.04, 12.544], [0.542, 7.636, 11.067], [9.948, 10.167, 6.057], [8.339, 5.241, 7.392], [8.464, 3.611, 5.374], [7.39, 1.663, 8.994], [5.82, 10.466, 11.557], [7.524, 5.474, 15.841], [4.82, 2.771, 15.072], [4.161, 2.634, 6.559], [5.199, 0.071, 7.708], [8.218, 5.172, 5.774], [0.951, 0.298, 6.054], [2.693, 2.35, 5.887], [10.4, 7.28, 5.774], [2.547, 5.174, 7.318], [3.906, 0.121, 8.686], [10.268, 8.428, 9.858], [8.208, 7.57, 8.674], [5.4, 6.366, 7.24], [3.919, 6.022, 5.19], [6.625, 0.3, 8.415], [1.715, 1.569, 8.216], [2.616, 1.944, 10.61], [4.995, 1.237, 6.582], [9.597, 8.398, 8.405], [3.162, 4.442, 8.645], [3.12, 7.67, 7.118], [1.366, 6.71, 5.373], [7.004, 4.198, 10.773], [7.953, 6.655, 18.461], [1.828, 9.751, 22.805], [1.829, 6.253, 22.81], [2.36, 8.097, 17.106], [4.181, 4.682, 18.724], [1.826, 2.75, 22.806], [8.072, 8.782, 14.334], [10.264, 7.184, 16.681], [4.149, 0.898, 18.738], [5.067, 8.183, 16.956], [2.2, 10.458, 15.682], [5.394, 6.384, 19.068], [10.429, 1.01, 17.048], [4.233, 4.503, 20.796], [0.368, 6.471, 19.115], [9.482, 4.508, 20.795], [2.979, 8.002, 22.381], [5.524, 9.791, 19.034], [5.469, 4.643, 17.16], [9.486, 8.001, 20.796], [10.432, 4.555, 17.009], [2.975, 1.001, 22.378], [6.754, 1.004, 20.993], [1.438, 6.077, 17.364], [0.393, 9.751, 21.276], [5.644, 6.252, 21.28], [3.934, 8.045, 18.672], [9.48, 7.817, 18.594], [9.479, 1.007, 20.793], [1.508, 4.503, 20.991], [9.519, 9.755, 22.744], [9.517, 2.755, 22.746], [7.418, 2.85, 15.158], [9.521, 6.253, 22.752], [9.983, 9.574, 14.57], [8.264, 9.886, 12.436], [9.224, 0.893, 18.678], [9.412, 5.57, 15.482], [6.758, 4.504, 20.99], [2.938, 6.323, 18.787], [10.484, 2.525, 19.154], [2.948, 9.756, 19.013], [4.229, 1.002, 20.796], [7.08, 6.252, 22.809], [4.27, 9.754, 22.754], [2.469, 4.177, 17.8], [6.027, 2.729, 16.648], [8.225, 1.003, 22.378], [2.377, 8.148, 14.102], [4.27, 6.25, 22.749], [8.229, 8.002, 22.38], [1.513, 8.002, 20.99], [2.975, 4.5, 22.38], [7.077, 2.755, 22.807], [6.76, 8.001, 20.992], [5.64, 2.754, 21.28], [7.079, 9.751, 22.806], [6.687, 9.96, 17.199], [0.118, 9.725, 19.066], [5.641, 9.752, 21.281], [5.077, 2.752, 18.954], [8.229, 9.579, 18.408], [0.39, 2.753, 21.277], [7.478, 1.46, 17.722], [8.227, 4.503, 22.379], [1.504, 1.002, 20.989], [0.978, 2.878, 17.47], [0.392, 6.254, 21.28], [2.456, 1.483, 17.911], [6.54, 6.548, 17.172], [4.235, 8.008, 20.799], [4.267, 2.752, 22.748], [3.422, 8.845, 15.436], [5.046, 0.833, 16.864], [1.542, 10.086, 17.622], [7.424, 8.28, 16.202], [9.506, 1.535, 13.986], [4.051, 10.422, 13.741], [2.292, 9.721, 12.8], [1.532, 2.636, 15.392], [2.156, 3.471, 13.08], [10.284, 4.332, 14.158], [0.472, 7.919, 14.181], [0.396, 0.817, 15.136], [5.956, 3.286, 13.565], [8.537, 4.152, 11.424], [3.396, 1.462, 15.11], [10.081, 10.489, 12.717], [1.826, 5.365, 15.299]]}, "structure_after_r2SCAN": {"cell_angstrom": [10.5, 10.5, 28.0], "elements": "O Si O Si O O O Si Si Si Si O O O O O O O Si O O O O O O O O Si Si O O O Si Si Si Si O O O O O Si O Si Si O O Si O O O Si Si Si O O Si O O O O O O O O O O Si Si O O Si O O O O Hf O Hf O Hf O O O O O O O Hf O O O O Hf O Hf Hf Hf Hf Hf O O O O O O O O Hf Hf O O O O O O O O Hf Hf O O Hf O Hf O O Hf O Hf O Hf O O Hf O Hf O Hf Hf O Hf O O Sc O Sc O O O Mg O O O Mg Mg Mg O Mg Mg O", "tags": "11100011011101111000110011011101001011001111000111100000000100000100000112211211111112122112122122112222121111211122211212222222211211212212112211111111111111111", "positions_angstrom": [[0.486, 3.431, 11.018], [1.412, 4.096, 14.248], [6.652, 2.91, 9.706], [8.991, 2.382, 6.294], [5.299, 9.043, 7.193], [9.316, 6.219, 5.208], [0.601, 8.74, 12.205], [7.335, 0.495, 11.612], [4.609, 7.704, 7.776], [1.647, 2.526, 11.757], [7.969, 1.561, 14.205], [2.212, 9.866, 10.073], [9.418, 9.768, 7.555], [2.058, 7.363, 10.469], [7.069, 5.491, 9.714], [3.884, 8.84, 11.709], [5.949, 4.294, 11.882], [3.86, 3.095, 8.081], [1.38, 1.75, 6.652], [6.755, 5.609, 5.2], [9.211, 7.13, 13.926], [4.363, 7.918, 9.35], [10.026, 8.776, 5.206], [5.055, 3.831, 5.941], [7.07, 1.653, 12.778], [8.149, 0.993, 10.279], [8.08, 2.36, 7.647], [5.088, 9.578, 12.586], [9.986, 4.732, 10.946], [0.024, 6.169, 11.578], [10.437, 7.407, 7.405], [7.461, 0.222, 15.027], [5.292, 5.45, 5.874], [2.692, 6.386, 6.224], [2.609, 0.819, 9.388], [8.342, 5.941, 8.833], [6.088, 8.666, 13.44], [9.723, 5.309, 9.426], [0.071, 2.704, 6.566], [8.96, 0.892, 5.589], [3.059, 4.852, 10.088], [3.173, 8.491, 10.291], [1.271, 1.078, 12.496], [0.562, 7.622, 11.038], [9.948, 10.167, 6.057], [8.339, 5.241, 7.392], [8.464, 3.611, 5.374], [7.389, 1.669, 8.969], [5.841, 10.418, 11.388], [7.53, 5.517, 15.56], [4.795, 2.838, 14.951], [4.161, 2.634, 6.559], [5.199, 0.071, 7.708], [8.218, 5.172, 5.774], [0.951, 0.298, 6.054], [2.693, 2.35, 5.887], [10.4, 7.28, 5.774], [2.547, 5.174, 7.318], [3.906, 0.121, 8.686], [10.271, 8.435, 9.848], [8.208, 7.57, 8.674], [5.4, 6.366, 7.24], [3.919, 6.022, 5.19], [6.625, 0.3, 8.415], [1.715, 1.569, 8.216], [2.664, 1.935, 10.571], [4.995, 1.237, 6.582], [9.597, 8.398, 8.405], [3.162, 4.442, 8.645], [3.12, 7.67, 7.118], [1.366, 6.71, 5.373], [6.996, 4.204, 10.726], [7.996, 6.647, 18.203], [1.828, 9.801, 22.524], [1.829, 6.303, 22.528], [2.39, 8.148, 16.874], [4.196, 4.742, 18.463], [1.827, 2.801, 22.524], [8.114, 8.79, 14.151], [10.318, 7.248, 16.378], [4.144, 0.939, 18.473], [5.105, 8.223, 16.696], [2.196, 10.48, 15.406], [5.41, 6.445, 18.801], [10.435, 1.079, 16.779], [4.234, 4.554, 20.515], [0.368, 6.539, 18.834], [9.483, 4.559, 20.513], [2.979, 8.052, 22.1], [5.516, 9.831, 18.781], [5.504, 4.704, 16.925], [9.487, 8.051, 20.515], [10.44, 4.611, 16.751], [2.976, 1.052, 22.097], [6.754, 1.054, 20.711], [1.467, 6.135, 17.127], [0.393, 9.801, 20.995], [5.644, 6.303, 20.999], [3.944, 8.1, 18.414], [9.475, 7.87, 18.295], [9.48, 1.058, 20.512], [1.508, 4.554, 20.71], [9.52, 9.805, 22.463], [9.518, 2.806, 22.464], [7.412, 2.878, 14.968], [9.521, 6.303, 22.47], [9.988, 9.635, 14.42], [8.278, 9.877, 12.283], [9.246, 0.935, 18.412], [9.423, 5.594, 15.224], [6.758, 4.555, 20.709], [2.958, 6.374, 18.545], [10.496, 2.572, 18.89], [2.946, 9.816, 18.735], [4.23, 1.053, 20.514], [7.08, 6.303, 22.527], [4.27, 9.804, 22.472], [2.472, 4.231, 17.579], [6.043, 2.773, 16.483], [8.225, 1.054, 22.096], [2.438, 8.144, 13.962], [4.27, 6.301, 22.468], [8.23, 8.052, 22.098], [1.513, 8.053, 20.708], [2.976, 4.551, 22.098], [7.077, 2.805, 22.525], [6.76, 8.052, 20.71], [5.64, 2.804, 20.998], [7.079, 9.802, 22.525], [6.702, 9.992, 16.972], [0.127, 9.777, 18.778], [5.641, 9.802, 20.999], [5.09, 2.796, 18.668], [8.222, 9.625, 18.205], [0.391, 2.804, 20.995], [7.486, 1.494, 17.493], [8.228, 4.554, 22.098], [1.505, 1.052, 20.708], [0.987, 2.939, 17.219], [0.393, 6.304, 20.999], [2.489, 1.539, 17.589], [6.572, 6.576, 16.926], [4.235, 8.059, 20.517], [4.267, 2.803, 22.467], [3.506, 8.883, 15.24], [5.05, 0.842, 16.613], [1.547, 10.14, 17.339], [7.502, 8.311, 16.03], [9.473, 1.575, 13.745], [4.13, 10.439, 13.608], [2.319, 9.767, 12.745], [1.549, 2.696, 15.167], [2.237, 3.543, 12.9], [10.343, 4.38, 13.903], [0.526, 7.981, 14.184], [0.426, 0.918, 14.864], [5.923, 3.329, 13.456], [8.529, 4.142, 11.373], [3.431, 1.488, 15.033], [10.094, 10.487, 12.533], [1.877, 5.42, 15.088]]}, "run_times": ["melt and quench of 2 cells with the learned potential PET-MAD, 64 runs (161 atoms): 1,972 to 5,791 s each on 4 vCPUs (AMD EPYC, Intel Xeon).", "r²SCAN relaxation, 128 runs (161 atoms): 85 to 767 s each on 16 vCPUs (AMD EPYC, Intel Xeon).", "HSE06 single point, 4 runs (161 atoms): 411 to 1,130 s each on 16 vCPUs (AMD EPYC, Intel Xeon)."]}